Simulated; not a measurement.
{"formula": "ZrZn", "space_group": "Pm-3m", "property": "optical response and colour of a metal", "method": {"name": "r²SCAN", "program": "dft", "known_error": "In our tests on 21 metals, its reflectance near 633 nm missed the measured one by 4 percentage points in the median, but by 19 to 28 in copper, TiN and AuAl₂, and in an earlier test by 38 in VN."}, "notes": ["The spectrum is that of independent particles, without local fields or spin–orbit coupling. The free electrons' damping isn't calculated, but taken as 0.1 eV. The transitions between bands are smeared by 0.1 eV, and their lifetimes, which would smooth peaks and dips, are left out.", "A reflectance is a flat surface's at normal incidence, and the colour is that of its mirror reflection in daylight. They and ε are means over polarisations. The film is free-standing and has that mean ε, and the sunlight is AM1.5G. The sphere is far smaller than the wavelength, and a value for a range is a mean over photon energy. The dip is the lowest clear local minimum from 390 to 750 nm, and its place is only rough.", "The lowest plasmon is taken as the first energy at which ε₁ rises through zero with an ε₂ under 2, or under 5 if that zero is sharp. The strongest peak of energy loss can lie far higher. Over 8 eV ε₁ often grazes zero, so the plasmon can be many eV wide, and another zero could have counted. Its energy hasn't been tested against measurement."], "values": {"unscreened_plasma_energy_of_free_electrons_eV": 2.04, "lowest_plasmon_eV": 15.27, "interband_onset_eV": null, "reflectance_percent": {"450 nm": 51, "550 nm": 58, "633 nm": 57, "650 nm": 55}, "permittivity_at_633_nm": {"ε1": 8.7, "ε2": 30}, "dip_in_reflectance": {"wavelength_nm": 440, "reflectance_percent": 50}, "interband_ε2": {"0.5 eV": 57, "0.75 eV": 41, "1 eV": 29, "1.25 eV": 23, "1.5 eV": 20, "2 eV": 30, "3 eV": 18, "5 eV": 6.2}, "colour_CIELAB": {"L*": 80, "a*": -3, "b*": 5, "C*": 6}, "sunlight_absorbed_by_an_opaque_piece_percent": 45, "daylight_through_a_10_nm_film_percent": 17, "absorption_of_a_small_sphere_in_water_um2_per_um3": {"400 to 700 nm": 12, "700 to 1350 nm": 4.6}, "mean_interband_ε2_from_800_to_2500_nm": 32}, "structure": {"cell": {"a": 3.323}, "sites": [["Zr", "1a", 0, 0, 0], ["Zn", "1b", 0.5, 0.5, 0.5]], "relaxed_in": "r²SCAN", "starting_structure": "a measured one from the Crystallography Open Database"}, "ground_state": {"method": "r²SCAN", "program": "dft", "energy_above_hull_meV_per_atom": 0, "magnetic_order": "none"}, "notes_on_the_results": {"notes": ["The mean ε₁ first rises through zero at 0.22 eV, but with an ε₂ of 109 that is too damped to count as a plasmon. The lowest zero that is sharp, or has little loss, is the plasmon at 15.27 eV.", "Up to 8 eV, the mean ε₂ of the transitions between bands has local peaks of 30 at 2.0 eV and 12 at 7.7 eV. It is already over 1 at 0.3 eV, the lowest energy that is looked at, so no onset is given. A clear window, in which it stays under 1 just above the plasmon, is looked for only where the plasmon lies under 5 eV.", "The absorption of a small sphere of it in water has no strong, clear peak between 0.5 and 5 eV, but rises to 76 μm² per μm³ by 5 eV. The sphere's plasmon needs ε₁ near −3.5 and a small ε₂."]}, "run_times": {"this_property": ["r²SCAN single point with independent-particle optics (2 atoms, 1,458 k-points, 17 empty bands): 13 s on 4 vCPUs (AMD EPYC)."]}}